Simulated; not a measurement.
{"formula": "Ti6NiPd5", "space_group": "C2/m", "property": "orbital make-up of the electronic states", "method": {"name": "r²SCAN, with Löwdin's projections of the states", "program": "our DFT code", "known_error": "In our tests on 61 crystals, our DFT code and VASP agreed within 0.05 eV on a centre and 1 point on a share nine times in ten, but another choice of orbitals often changes a share by 10 to 60% of itself, and typically moves a centre by 0.1 eV, or by 0.3 for an early metal's d and 0.7 for a metal's p."}, "notes": ["Our DFT code projects the states on free atoms' orbitals, made orthogonal by Löwdin's method, and our own script averages over energy, so counts and shares are approximate.", "A shell's centre is the mean energy of the middle 80% of its filled states, over all its element's atoms, and its marks are the means around their 10% and 90% points. Its count includes its share of the bonds, so a formally empty shell has one too.", "Energies are from the Fermi level, and states are counted down to −12 eV, or −17 for Ti 3d. A shell may have gaps between its marks, so its centre is a mean and needn't be a level. Weight in a distant band can pull a mark far out, and the centre too.", "Densities of states are of both spins, and are converged to about 5%, except beside narrow peaks and in dips. Those at the Fermi level are averaged over about 0.1 eV, so beside a steep edge they take in its tail.", "The rest of the states lies in shells that aren't named, such as most elements' outer s, or in no orbital, as between the atoms. Most metals' empty p shells aren't projected on, so their neighbours' counts and shares take in part of that weight.", "The remaining notes are on the crystal's structure and ground state.", "r²SCAN can give a metal moments that are too large, or that the real one lacks, and can choose the wrong order."], "structure": {"cell": {"a": 13.59, "b": 5.635, "c": 4.731, "beta": 92.59}, "sites": [["Ti", "4g", 0, 0.2428, 0], ["Ti", "8j", 0.1615, 0.2456, 0.6691], ["Ni", "2c", 0, 0, 0.5], ["Pd", "2d", 0, 0.5, 0.5], ["Pd", "4i", 0.1678, 0, 0.1798], ["Pd", "4i", 0.3313, 0, 0.8287]], "relaxed_in": "r²SCAN", "starting_structure": "a calculated one from the Alexandria database"}, "values": {"filled_shells": {"Ti 3d": {"electrons_per_atom": 2.8, "centre_eV": -1.81, "lower_mark_eV": -4.7, "upper_mark_eV": -0.2}, "Ni 3d": {"electrons_per_atom": 8.8, "centre_eV": -2.07, "lower_mark_eV": -3.3, "upper_mark_eV": -1.2}, "Pd 4d": {"electrons_per_atom": 9.2, "centre_eV": -3.93, "lower_mark_eV": -5.1, "upper_mark_eV": -2.3}}, "states_at_the_fermi_level_per_eV_per_atom": 0.81, "mean_states_per_eV_per_atom_in_ranges_from_the_fermi_level": {"−1.5 to 0 eV": 0.83, "−0.3 to 0 eV": 0.92, "0 to 0.3 eV": 0.8, "0 to 1.5 eV": 1.06}, "shares_at_the_fermi_level_percent": {"Ti 3d": 67, "Pd 4d": 13, "Ni 3d": 6, "the rest": 13}, "states_at_the_fermi_level_per_eV_per_atom_of_its_element": {"Ti 3d": 1.09, "Ni 3d": 0.62, "Pd 4d": 0.26}}, "ground_state": {"method": "r²SCAN", "program": "our DFT code", "energy_above_hull_meV_per_atom": 33, "magnetic_order": "antiferromagnetic"}, "notes_on_the_results": {"notes": ["Within 1.5 eV of the Fermi level the density of states, per eV and atom and averaged over about 0.1 eV, is highest (1.29) at +1.05 eV. Within 1.5 eV of the Fermi level it is lowest (0.62) at −1.35 eV."]}, "run_times": {"this_property": ["Our DFT code, r²SCAN single point with density of states (24 atoms, 8×8×8 k-mesh, 14×14×14 k-mesh for the density of states, spin-polarised): 24 min on 16 vCPUs (Intel Xeon)."]}}